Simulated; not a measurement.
{"formula": "Cd3(TeO3)2Cl2", "space_group": "C2/m", "property": "orbital make-up of the electronic states", "method": {"name": "r²SCAN+rVV10, with Löwdin's projections of the states", "program": "our DFT code", "known_error": "In our tests on 61 crystals, our DFT code and VASP agreed within 0.05 eV on a centre and 1 point on a share nine times in ten, but another choice of orbitals often changes a share by 10 to 60% of itself, and typically moves a centre by 0.1 eV, or by 0.3 for an early metal's d and 0.7 for a metal's p."}, "notes": ["Our DFT code projects the states on free atoms' orbitals, made orthogonal by Löwdin's method, and our own script averages over energy, so counts and shares are approximate.", "A shell's centre is the mean energy of the middle 80% of its filled states, over all its element's atoms, and its marks are the means around their 10% and 90% points. Its count includes its share of the bonds, so a formally empty shell has one too.", "What a shell has below the lowest energy that is counted, as in the 2s bands of N, O and F, is left out, so its count can be short.", "In our tests against measurement (in arXiv:1505.05245 and arXiv:2007.11150), r²SCAN put the d states of Zn and Cd 1.6 to 3.2 eV too high.", "Energies are from the valence-band top, and states are counted down to −12 eV, or −17 for Cd 4d and Te 5s. A shell may have gaps between its marks, so its centre is a mean and needn't be a level. Weight in a distant band can pull a mark far out, and the centre too.", "The shares of the highest filled and the lowest empty state are means over any states that are degenerate with them. Those within 0.3 eV can differ, since a flatter band nearby can outweigh that state.", "These states are calculated without spin–orbit coupling, which would split Te 5p.", "The remaining notes are on the crystal's structure and ground state.", "The gap in r²SCAN+rVV10 is typically 20 to 30% too narrow, by our tests."], "caution": "Some of these results are doubtful; see the notes after them.", "structure": {"cell": {"a": 10.183, "b": 6.916, "c": 7.638, "beta": 116.83}, "sites": [["Cd", "2a", 0, 0, 0], ["Cd", "4i", 0.4677, 0, 0.2176], ["Te", "4i", 0.1522, 0, 0.7151], ["Cl", "4i", 0.2983, 0, 0.3947], ["O", "4i", 0.3525, 0, 0.8794], ["O", "8j", 0.0825, 0.1866, 0.8322]], "relaxed_in": "r²SCAN+rVV10", "starting_structure": "a calculated one, made by putting other elements into a structure from the Materials Project or the Crystallography Open Database and relaxing it with the learned potential PET-OMat"}, "values": {"filled_shells": {"Cd 4d": {"electrons_per_atom": 9.9, "centre_eV": -6.52, "lower_mark_eV": -7.1, "upper_mark_eV": -4.9}, "Te 5s": {"electrons_per_atom": 1.3, "centre_eV": -8.17, "lower_mark_eV": -10.0, "upper_mark_eV": -1.0}, "Te 5p": {"electrons_per_atom": 2.0, "centre_eV": -4.07, "lower_mark_eV": -6.7, "upper_mark_eV": -1.3}, "Cl 3p": {"electrons_per_atom": 5.7, "centre_eV": -1.81, "lower_mark_eV": -3.5, "upper_mark_eV": -0.8}, "O 2p": {"electrons_per_atom": 5.1, "centre_eV": -2.57, "lower_mark_eV": -6.3, "upper_mark_eV": -0.8}}, "shares_within_0.3_eV_of_the_valence_band_top_percent": {"O 2p": 62, "Cl 3p": 17, "Cd 4d": 8, "Te 5s": 6, "Te 5p": 5, "the rest": 2}, "shares_within_0.3_eV_of_the_conduction_band_bottom_percent": {"Te 5p": 36, "O 2p": 16, "Cl 3p": 2, "Te 5s": 1, "the rest": 45}, "shares_of_the_highest_filled_state_percent": {"O 2p": 64, "Cl 3p": 14, "Te 5s": 8, "Cd 4d": 7, "Te 5p": 5, "the rest": 2}, "shares_of_the_lowest_empty_state_percent": {"Te 5p": 23, "O 2p": 8, "Cl 3p": 3, "Te 5s": 1, "the rest": 65}}, "ground_state": {"method": "r²SCAN+rVV10", "program": "our DFT code", "energy_above_hull_meV_per_atom": 52, "magnetic_order": "none"}, "notes_on_the_results": {"notes": ["The rest of the states lies in shells that aren't named, such as most elements' outer s, or in no orbital, as between the atoms. At the conduction-band bottom it is so large that the named shells are a poor description. Most metals' empty p shells aren't projected on, so their neighbours' counts and shares take in part of that weight.", "The remaining notes are on the crystal's structure and ground state.", "The crystal's relaxation moved far from the starting structure.", "The crystal's strongest bonds, judged by their lengths, formed layers before its relaxation, and now form a three-dimensional network."]}, "run_times": {"this_property": ["Our DFT code, r²SCAN+rVV10 single point with density of states (13 atoms, 100 k-points, 800-point k-mesh for the density of states): 45 s on 16 vCPUs (Intel Xeon)."]}}